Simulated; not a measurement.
{"formula": "Sc3Cu4Si2", "space_group": "P-62m", "property": "electric field gradients and quadrupole couplings", "method": {"name": "r²SCAN", "program": "dft", "known_error": "In our tests on 74 crystals, 83 quadrupole couplings of various elements lay typically 10% from the measured ones, and within 25% four times in five, though small ones can be far off."}, "notes": ["The gradients are for atoms at rest. Vzz is the tensor's principal value of largest size. A coupling is the size of eQVzz/h, for the isotope's tabulated quadrupole moment Q (Stone, IAEA, INDC(NDS)-0833, 2021). A site's number counts its element's sites in the structure's order."], "caution": "Some of these results are doubtful; see the notes after them.", "structure": {"cell": {"a": 6.391, "c": 3.918}, "sites": [["Sc", "3f", 0.4124, 0, 0], ["Cu", "1a", 0, 0, 0], ["Cu", "3g", 0.755, 0, 0.5], ["Si", "2d", "1/3", "2/3", 0.5]], "relaxed_in": "r²SCAN", "starting_structure": "a calculated one from the Alexandria database"}, "values": {"sites": {"Sc": {"Vzz_1e21_V_per_m2": -1.75, "asymmetry": 0.44, "isotope": "45Sc", "quadrupole_coupling_size_MHz": 9.31, "highest_NQR_line_MHz": 1.95}, "Cu1": {"Vzz_1e21_V_per_m2": -3.91, "asymmetry": 0.0, "Vzz_axis": "along c", "isotope": "63Cu", "quadrupole_coupling_size_MHz": 20.8, "highest_NQR_line_MHz": 10.4}, "Cu2": {"Vzz_1e21_V_per_m2": 1.38, "asymmetry": 0.19, "Vzz_axis": "along c", "isotope": "63Cu", "quadrupole_coupling_size_MHz": 7.35, "highest_NQR_line_MHz": 3.7}, "Si": {"Vzz_1e21_V_per_m2": -2.89, "asymmetry": 0.0}}}, "ground_state": {"method": "r²SCAN", "program": "dft", "energy_above_hull_meV_per_atom": 3, "magnetic_order": "none"}, "notes_on_the_results": {"notes": ["By Löwdin's projections, Cu1's d orbitals hold 9.73 electrons, and dxy + dx²−y² − (dxz + dyz)/2 − dz² is −0.02, with z along the axis of Vzz; Cu2's d orbitals hold 9.70 electrons, and dxy + dx²−y² − (dxz + dyz)/2 − dz² is −0.01, with z along the axis of Vzz. These counts move charge from anions to cations, so they compare only between sites with like neighbours, and to about 0.03 electron. A positive imbalance makes Vzz more positive, but uneven p orbitals, which aren't counted, often outweigh it.", "At Sc and Si, a coarser mesh of k-points may change the gradient by up to a quarter, or by 0.04 × 10²¹ V/m² where it is small."]}, "run_times": {"this_property": ["r²SCAN single point with electric field gradients (9 atoms, 3,549 k-points): 25 s on 16 vCPUs (AMD EPYC).", "r²SCAN single point with electric field gradients (9 atoms, 1,600 k-points): 35 s on 4 vCPUs (AMD EPYC).", "r²SCAN single point (9 atoms, 832 k-points): 34 s on 4 vCPUs (AMD EPYC).", "Together these used 11 vCPU-minutes."]}}